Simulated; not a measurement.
{"formula": "C11H12Cl2N2S2", "space_group": "Fdd2", "property": "effective masses", "method": {"name": "r²SCAN+rVV10 without spin–orbit coupling or phonons, as the bare bands' conductivity masses, averaged over each edge's carriers at 300 K", "program": "The DFT code and BoltzTraP2 26.3.1"}, "notes": ["A carrier's mass is the harmonic mean over directions.", "The distance to the next band is the least at one k-point, among the states within 0.1 eV of the edge.", "Coordinates of k are in the reciprocal axes of the conventional cell.", "The remaining notes are on the crystal's structure and ground state.", "In a crystal of molecules, the gap in r²SCAN+rVV10 was typically 35 to 45% narrower than by G₀W₀ in our tests."], "caution": "Some of these results are doubtful; see the notes after them.", "values": {"electron_mass_mₑ": 9.7, "electron_masses_by_direction_mₑ": {"along a": 7.0, "along b": 7.5, "along c": 29}, "electron_density_of_states_mass_mₑ": 9.7, "effective_density_of_conduction_states_at_300_K_per_cm3": 7.6e+20, "conduction_bottom_at": "near k = (0.5, 0, 0)", "distance_to_the_next_conduction_band_eV": 0.0, "hole_mass_mₑ": 7.3, "hole_masses_by_direction_mₑ": {"along c": 3.5, "along b": 13, "along a": 21}, "hole_density_of_states_mass_mₑ": 7.7, "effective_density_of_valence_states_at_300_K_per_cm3": 5.3e+20, "valence_top_at": "near k = (0, 0, 0.44)", "distance_to_the_next_valence_band_eV": 0.0}, "structure": {"cell": {"a": 17.205, "b": 18.915, "c": 7.837}, "sites": [["C", "8a", 0, 0, 0], ["C", "16b", 0.0193, 0.1494, 0.8444], ["C", "16b", 0.0253, 0.2181, 0.7881], ["C", "16b", 0.0821, 0.1031, 0.8195], ["C", "16b", 0.099, 0.4474, 0.9331], ["C", "16b", 0.1009, 0.379, 0.9883], ["H", "16b", 0.0113, 0.4542, 0.5812], ["H", "16b", 0.0205, 0.2429, 0.3033], ["H", "16b", 0.0345, 0.3665, 0.4057], ["H", "16b", 0.0497, 0.4698, 0.8676], ["H", "16b", 0.0499, 0.3467, 0.9674], ["H", "16b", 0.0975, 0.2921, 0.6651], ["N", "16b", 0.0901, 0.2405, 0.7084], ["S", "16b", 0.0877, 0.0153, 0.8799], ["Cl", "16b", 0.0839, 0.1203, 0.3031]], "relaxed_in": "r²SCAN+rVV10", "starting_structure": "a measured one from the Crystallography Open Database"}, "ground_state": {"method": "r²SCAN+rVV10", "program": "dft", "energy_above_hull_meV_per_atom": 206, "magnetic_order": "none"}, "notes_on_the_results": {"notes": ["A check of the slopes at some points suggests that the interpolation makes the electrons about 10% too heavy."], "on_the_method": {"known_error": "We have no test on crystals of molecules or on bands as narrow as its electrons' and holes', whose masses depend strongly on the functional, and whose real carriers often hop as small polarons."}}, "run_times": {"this_property": ["r²SCAN+rVV10 single point with band energies, 6 runs (58 atoms, 3×3×3 k-mesh): from 11 s (bands at 1 k-point) to 1.8 min (bands at 320 k-points) on 16 vCPUs (AMD EPYC), summing to 5.7 min.", "BoltzTraP2, band interpolation and Boltzmann transport (58 atoms, 12 bands, 241 irreducible k-points): 6 s on 4 vCPUs (AMD EPYC).", "Together these used 92 vCPU-minutes."]}}